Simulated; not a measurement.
{"formula": "K2Cd(SeO3)2", "space_group": "R-3m", "property": "Seebeck coefficient against doping and temperature", "of": {"carriers": "electrons"}, "method": {"name": "Boltzmann equation at a constant relaxation time, on HSE06's bands with spin–orbit coupling, as our own script fitted them to its levels and r²SCAN's", "program": "The DFT code and BoltzTraP2 26.3.1", "known_error": "In our only tests with gaps over 1 eV in r²SCAN, on three oxides and TiCoSb, whose gaps reach 2.2 eV, it fell short of all 14 measured coefficients, typically by a third."}, "notes": ["BoltzTraP2 interpolated the bands from 58 k-points that symmetry leaves distinct, and misses further points near the edges by about 2 meV.", "Each mass is that of one parabolic band with as many electrons and the same conductivity or Seebeck coefficient.", "The values without an axis are for grains of all orientations side by side.", "While one sign of carrier conducts, the coefficient depends on how the relaxation time changes with energy, and not on its length. The second set of values has scattering in proportion to the density of states, which in doped crystals missed measurements by more, nearly always falling short, and sometimes had the wrong sign.", "Doping only moves the Fermi level in the static crystal's bands, which is crude at 10²¹ per cm³. Phonon drag and polarons are left out, and whether the crystal can be so doped or so heated isn't calculated.", "The remaining notes are on the crystal's structure and ground state.", "The gap in r²SCAN is typically 20 to 30% too narrow, by our tests."], "structure": {"cell": {"a": 5.699, "c": 18.914}, "sites": [["K", "6c", 0, 0, 0.196], ["Cd", "3a", 0, 0, 0], ["Se", "6c", 0, 0, 0.3762], ["O", "18h", 0.1561, 0.8439, 0.5861]], "relaxed_in": "r²SCAN", "starting_structure": "a measured one from the Crystallography Open Database"}, "values": {"net_doping_per_cm3": [1e+18, 1e+19, 1e+20, 1e+21], "seebeck_coefficient_microvolt_per_K": {"300 K": [-455, -262, -106, -98], "600 K": [-611, -415, -242, -139], "900 K": [-715, -518, -327, -168]}, "seebeck_coefficient_with_scattering_by_density_of_states_microvolt_per_K": {"300 K": [-398, -207, -48, 67], "600 K": [-508, -311, -127, 13], "900 K": [-592, -394, -201, -35]}, "seebeck_coefficient_by_axis_microvolt_per_K": {"a": {"300 K": [-454, -260, -103, -99], "600 K": [-607, -411, -238, -137], "900 K": [-712, -514, -324, -165]}, "c": {"300 K": [-462, -269, -117, -95], "600 K": [-625, -429, -255, -145], "900 K": [-727, -530, -338, -175]}}, "conductivity_over_relaxation_time_1e18_per_ohm_m_s": {"300 K": [0.037, 0.36, 3.1, 15], "600 K": [0.023, 0.23, 2.0, 13], "900 K": [0.015, 0.14, 1.4, 10]}, "conductivity_over_relaxation_time_by_axis_1e18_per_ohm_m_s": {"a": {"300 K": [0.045, 0.44, 3.7, 17], "600 K": [0.028, 0.27, 2.4, 14], "900 K": [0.017, 0.17, 1.6, 12]}, "c": {"300 K": [0.021, 0.21, 1.9, 10], "600 K": [0.015, 0.15, 1.3, 8.8], "900 K": [0.0097, 0.097, 0.93, 7.3]}}, "fermi_level_above_the_conduction_band_bottom_eV": {"300 K": [-0.07, -0.01, 0.09, 0.22], "600 K": [-0.23, -0.1, 0.02, 0.18], "900 K": [-0.43, -0.25, -0.07, 0.13]}, "conductivity_mass_in_electron_masses": {"300 K": [0.76, 0.77, 0.9, 1.9], "600 K": [1.2, 1.2, 1.4, 2.2], "900 K": [1.9, 2.0, 2.1, 2.7]}, "seebeck_mass_in_electron_masses": {"300 K": [0.74, 0.75, 0.83, 3.5], "600 K": [1.2, 1.3, 1.5, 2.7], "900 K": [1.9, 1.9, 2.0, 2.4]}, "highest_power_factor_over_relaxation_time_1e10_W_per_m_K2_s": {"300 K": 14, "600 K": 24, "900 K": 29}, "doping_at_that_power_factor_per_cm3": {"300 K": 1e+21, "600 K": 1e+21, "900 K": 1e+21}, "seebeck_coefficient_at_that_power_factor_microvolt_per_K": {"300 K": -98, "600 K": -139, "900 K": -168}, "with_a_coefficient_of_at_least_100_microvolt_per_K": {"highest_power_factor_over_relaxation_time_1e10_W_per_m_K2_s": {"300 K": 3.5}, "doping_at_that_power_factor_per_cm3": {"300 K": 1e+20}, "seebeck_coefficient_at_that_power_factor_microvolt_per_K": {"300 K": -100}}, "gap_of_these_bands_eV": 5.46}, "ground_state": {"method": "r²SCAN", "program": "dft", "energy_above_hull_meV_per_atom": 0, "magnetic_order": "none"}, "notes_on_the_results": {"notes": ["The bands are r²SCAN's, corrected by a fit to HSE06's own levels at 49 k-points. Near the edges the fit misses a point that is left out of it by about 12 meV, on average.", "The bands have a gap of 5.46 eV, against a gap of 4.48 eV in r²SCAN with spin–orbit coupling.", "Within 0.3 eV of their bottom, the conduction bands have minima at Γ (one valley) and at a point near k = (0.3, 0.27, 0.17) (2 valleys, 0.22 eV higher). Here k is in the reciprocal axes of the conventional cell. Valleys with a barrier of under 15 meV between them count as one.", "The highest power factor is sought among the dopings of 10¹⁷ to 10²¹ per cm³ that give the coefficient the carriers' own sign, and leave the Fermi level within 0.5 eV of the gap. At 300, 600 and 900 K it is still rising at one of those limits. At 300 K its coefficient is under 100 μV/K in size, so the carriers' own conduction of heat would leave a poor thermoelectric."]}, "run_times": {"this_property": ["r²SCAN+SOC single point with band energies, 4 runs (11 atoms, 4×4×4 k-mesh): from 6 s (bands at 8 k-points) to 12 s (bands at 44 k-points) on 16 vCPUs, summing to 35 s.", "r²SCAN+SOC single point with band energies (11 atoms, 4×4×4 k-mesh, bands at 5 k-points): 16 s on 4 vCPUs (Intel Xeon).", "Gaussian-process model of a hybrid's correction to the bands, 4 runs: 1 s each on 4 vCPUs (AMD EPYC), summing to 4 s.", "HSE06+SOC single point with band energies, 3 runs (11 atoms, 25 k-points, light settings): from 84 s (bands at 18 k-points) to 2.1 min (bands at 13 k-points) on 16 vCPUs, summing to 5.3 min.", "BoltzTraP2, band interpolation and Boltzmann transport (11 atoms, 10 bands, 58 irreducible k-points): 5 s on 4 vCPUs (AMD EPYC).", "BoltzTraP2, band interpolation and search for valleys (11 atoms, 10 bands, 58 irreducible k-points): 2 s on 4 vCPUs (AMD EPYC).", "Together these used 96 vCPU-minutes."]}}